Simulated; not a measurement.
{"formula": "CuNiAuO4", "space_group": "Imma", "property": "lattice thermal conductivity", "of": {"temperature_K": 300}, "method": {"name": "the phonons' Boltzmann equation with three-phonon, four-phonon and isotope scattering but none by electrons or spins, and wave-like tunnelling between branches, on forces from r²SCAN+U", "program": "The DFT code, phono3py 4.13 and FourPhonon 1.3, with our own scripts for the force constants", "known_error": "In our test on six metals, against the lattice's part in published calculations that have the electrons' scattering, three came within 15% and three were about 2 to 4 times too high, and four carbides and nitrides that we checked for their high values were 4 to 9 times too high."}, "notes": ["The crystal is taken as perfectly ordered, and any mixing of its elements on one kind of site, as in a solid solution, would usually lower the conductivity, and greatly if their masses differ widely.", "The conductivity is a mean over directions, for the perfect lattice as it is at 0 K, whether or not that survives to this temperature.", "The force constants were fitted to the forces in 100 randomly displaced supercells, without the long-range forces of Born charges, which need a gap.", "The forces are those of the ferromagnetic state that was calculated, at 0 K. Heat that the spins carry is left out, and so is their scattering of phonons. That scattering would lower the lattice's part, above all where the spins are disordered.", "The strongest bonds set the cubic forces' share, which says little of a loosely held atom.", "The carriers' medians are weighted by the heat that each mode carries, and that of the free path needn't be the product of the other two. These medians follow whichever modes still carry the heat, so more scattering can raise them.", "Branches are counted from the lowest at each wavevector.", "The phonons' mesh has 630 wavevectors, and a listed mode's share of the heat is that of all its equivalent wavevectors together. The modes nearest Γ also stand for the longer waves that the mesh misses, so their shares, and those of the lowest frequencies, depend on the mesh.", "Tunnelling between branches is in the conductivity, and is left out of the shares of the heat and of the medians.", "An element's sites are numbered in the order in which the structure lists them.", "The heat capacity and the diffusivity too are the vibrations' alone.", "The supercells' electrons are smeared by 0.2 eV, which weakens any anomaly that comes from the Fermi surface.", "Wavevectors q are in the reciprocal axes of the conventional cell.", "The values leave out spin–orbit coupling.", "The remaining notes are on the crystal's structure and ground state.", "r²SCAN binds monovalent Cu in oxides too weakly against divalent Cu and the metal, by about 0.1 eV for each Cu atom in our test against measurement. So it makes Cu₂O unstable against CuO and Cu, though the real one is stable.", "r²SCAN+U can choose the wrong magnetic order, or give one to a crystal that really has none."], "caution": "Some of these results are doubtful; see the notes after them.", "values": {"conductivity_W_per_m_K": 7.6, "conductivity_by_axis_W_per_m_K": {"a": 7.4, "b": 7.6, "c": 7.9}, "isotopically_pure_conductivity_W_per_m_K": 7.6, "conductivity_in_100_nm_grains_W_per_m_K": 4.7, "conductivity_by_axis_within_one_100_nm_grain_W_per_m_K": {"a": 4.3, "b": 5.2, "c": 4.5}, "frequency_below_which_heat_is_carried_in_100_nm_grains_cm-1": {"50%": 68, "90%": 228}, "percent_of_heat_by_the_lowest_three_branches_in_100_nm_grains": 75, "lattice_thermal_diffusivity_mm2_per_s": 2.5, "isochoric_heat_capacity_MJ_per_m3_K": 3.04, "heat_carriers": {"median_free_path_nm": 58, "median_speed_km_per_s": 2.5, "median_lifetime_ps": 19, "percent_of_heat_capacity_that_carries_half_the_heat": 0.68}, "frequency_below_which_heat_is_carried_cm-1": {"50%": 52, "90%": 133}, "percent_of_heat_by_frequency_cm-1": {"0 to 50": 44, "50 to 100": 40, "100 to 150": 6, "150 to 200": 2, "200 to 250": 1, "250 to 300": 2, "over 300": 4}, "percent_of_heat_by_branch": {"1": 23, "2": 33, "3": 29, "4": 2, "5": 2, "6": 1, "7 to 42": 10}, "modes_that_carry_the_most_heat": [{"branch": 3, "at": "q = (1/9, 0, 0)", "equivalent_wavevectors": 2, "frequency_cm-1": 32, "speed_km_per_s": 4.9, "lifetime_ps": 110, "percent_of_heat": 4.8}, {"branch": 3, "at": "q = (1/9, 0, 1/5)", "equivalent_wavevectors": 4, "frequency_cm-1": 51, "speed_km_per_s": 4.8, "lifetime_ps": 32, "percent_of_heat": 2.8}, {"branch": 3, "at": "q = (0, 0, 1/5)", "equivalent_wavevectors": 2, "frequency_cm-1": 38, "speed_km_per_s": 4.8, "lifetime_ps": 49, "percent_of_heat": 2.8}, {"branch": 3, "at": "q = (0, 1/7, 0)", "equivalent_wavevectors": 2, "frequency_cm-1": 42, "speed_km_per_s": 5.3, "lifetime_ps": 39, "percent_of_heat": 2.5}, {"branch": 3, "at": "q = (0, 1/7, 1/5)", "equivalent_wavevectors": 4, "frequency_cm-1": 59, "speed_km_per_s": 5.2, "lifetime_ps": 24, "percent_of_heat": 2.5}, {"branch": 3, "at": "q = (1/9, 1/7, 1/5)", "equivalent_wavevectors": 8, "frequency_cm-1": 65, "speed_km_per_s": 4.8, "lifetime_ps": 16, "percent_of_heat": 2.5}, {"branch": 2, "at": "q = (1/9, 0, 0)", "equivalent_wavevectors": 2, "frequency_cm-1": 16, "speed_km_per_s": 2.5, "lifetime_ps": 220, "percent_of_heat": 2.3}, {"branch": 1, "at": "q = (0, 0, 1/5)", "equivalent_wavevectors": 2, "frequency_cm-1": 19, "speed_km_per_s": 2.5, "lifetime_ps": 150, "percent_of_heat": 2.2}], "heat_capacity_weighted_anharmonic_linewidth_percent_of_frequency": 3.1, "cubic_forces_at_classical_thermal_displacements_percent_of_harmonic": 18, "four_phonon_percent_of_heat_carrying_phonons_scattering": 5, "tunnelling_percent_of_conductivity": 5}, "structure": {"cell": {"a": 5.884, "b": 6.233, "c": 8.508}, "sites": [["Cu", "4e", 0, 0.25, 0.6426], ["Ni", "4c", 0.25, 0.25, 0.25], ["Au", "4a", 0, 0, 0], ["O", "8h", 0, 0.0235, 0.2378], ["O", "8i", 0.2379, 0.25, 0.0009]], "relaxed_in": "r²SCAN+U (U = 2.4 eV on Ni)", "starting_structure": "a calculated one from the Alexandria database"}, "ground_state": {"method": "r²SCAN+U", "program": "dft", "energy_above_hull_meV_per_atom": 145, "magnetic_order": "ferromagnetic", "kind_of_order_is_decided_in_this_method": false}, "notes_on_the_results": {"notes": ["Its phonons live so long that scattering by electrons, which is left out, may well dominate. So the conductivity may be several times too high, and fall too fast with temperature.", "In r²SCAN+U the crystal has no gap, or one of under 0.1 eV. Heat that electrons carry, which is most of a good metal's, is left out, and so is their scattering of phonons. In our test, InAs, InSb and black phosphorus, whose calculated gaps are under 0.1 eV, came within 13% of their measured conductivities. Cu, TiC and θ-TaN came within 15% of the lattice's part in published calculations that have that scattering, but W was 4 times as high. Al was about 2 to 3.5 times as high as published even without it. TiN, HfN, TaC and NbC, which were checked for their high values, were 4 to 9 times as high as published lattice parts.", "The conductivity would be 5% higher without four-phonon scattering, and 1% lower in the relaxation-time approximation.", "Our own correction for the longest sound waves, which phono3py's mesh samples poorly, gives 14% of the conductivity.", "The grains' walls are taken to scatter every phonon. The conductivity in grains includes 0.35 W/(m K) of tunnelling, which was calculated again with the walls' scattering added to the modes' widths. The values by axis within one grain include tunnelling.", "Tunnelling isn't calculated again for the mean values without four-phonon scattering and with one isotope of each element, but is held at 0.35 W/(m K).", "By the fitted force constants, the lowest optical mode at Γ is 119 cm⁻¹, moving the atoms mostly along c, with 78% of its kinetic energy on Au and 10% on O (10% on O1); and the lowest mode of the waves that double the cell, at q = (1/2, 0, 1/2), is 58 cm⁻¹, with 62% of its kinetic energy on Au, 15% on Cu and 15% on O. A mode can be low because its atoms are heavy, so these shares needn't show which atom is held most loosely.", "A separate calculation of its harmonic spectrum, by frozen waves, found no imaginary mode at its own wavevectors.", "The remaining notes are on the crystal's structure and ground state.", "The magnetic order is undecided, since the lowest states are too close to rank with confidence.", "The crystal comes out as a metal with its U, which suits insulators: a U favours moments, and an order of charges or orbitals that would open a gap can be missed."]}, "run_times": {"this_property": ["Drawing of randomly displaced supercells: 3 s on 4 vCPUs (AMD EPYC).", "r²SCAN+U single point, 104 runs (spin-polarised): from 39 s (42 atoms, 36 k-points) to 5.9 min (70 atoms, 72 k-points) on 16 vCPUs, summing to 3.2 h.", "phono3py and FourPhonon, phonon Boltzmann transport with three-phonon scattering and randomly sampled four-phonon processes, after a fit of force constants to given forces (14 atoms, 630 three-phonon q-points): 4.8 min on 16 vCPUs (AMD EPYC).", "Together these used 52 vCPU-hours."]}}